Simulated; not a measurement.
{"formula": "LiHI", "space_group": "Immm", "property": "effective masses", "method": {"name": "r²SCAN+rVV10 without spin–orbit coupling or phonons, as the bare bands' conductivity masses, averaged over each edge's carriers at 300 K", "program": "The DFT code and BoltzTraP2 26.3.1", "known_error": "In our tests against HSE06 with spin–orbit coupling, r²SCAN's mean masses were 8% off for the electrons of 12 semiconductors and 13% off for the holes of nine, which were mostly too light."}, "notes": ["The layers lie in the ab plane.", "A carrier's mass is the harmonic mean over directions.", "The distance to the next band is the least at one k-point, among the states within 0.1 eV of the edge.", "Spin–orbit coupling on its heavy atoms can change the masses markedly.", "Coordinates of k are in the reciprocal axes of the conventional cell.", "The remaining notes are on the crystal's structure and ground state.", "The gap in r²SCAN+rVV10 is typically 20 to 30% too narrow, by our tests.", "With spin–orbit coupling a gap in r²SCAN+rVV10 is usually too narrow, so it needn't be nearer the real one than the gap without."], "values": {"electron_mass_mₑ": 0.62, "electron_masses_by_direction_mₑ": {"along a": 0.47, "along b": 0.48, "along c": 1.6}, "electron_mass_within_layers_mₑ": 0.47, "electron_density_of_states_mass_mₑ": 1.0, "effective_density_of_conduction_states_at_300_K_per_cm3": 2.6e+19, "conduction_bottom_at": "near k = (0, 0, 0.45)", "distance_to_the_next_conduction_band_eV": 0.55, "hole_mass_mₑ": 1.5, "hole_masses_by_direction_mₑ": {"along c": 0.76, "along a": 2.8, "along b": 3.0}, "hole_mass_within_layers_mₑ": 2.9, "hole_density_of_states_mass_mₑ": 4.2, "effective_density_of_valence_states_at_300_K_per_cm3": 2.2e+20, "valence_top_at": "near k = (0.18, 0.18, 0)", "distance_to_the_next_valence_band_eV": 0.25}, "structure": {"cell": {"a": 4.62, "b": 4.69, "c": 14.399}, "sites": [["Li", "4i", 0, 0, 0.2521], ["H", "4g", 0, 0.4205, 0], ["I", "4j", 0.5, 0, 0.1473]], "relaxed_in": "r²SCAN+rVV10", "starting_structure": "a calculated one from the Alexandria database"}, "ground_state": {"method": "r²SCAN+rVV10", "program": "dft", "energy_above_hull_meV_per_atom": 35, "magnetic_order": "none"}, "notes_on_the_results": {"notes": ["The remaining notes are on the crystal's structure and ground state.", "The crystal's relaxation began in space group Cm with 6 atoms in the primitive cell, and ended within 0.03 Å of the higher symmetry of space group Immm.", "Another structure of this formula, one from Alexandria in space group C2/m, lies 6 meV per atom below the crystal."]}, "run_times": {"this_property": ["r²SCAN+rVV10 single point with band energies, 2 runs (6 atoms, 64 k-points): 4 s (bands at 1 k-point) and 6 s (bands at 112 k-points) on 4 vCPUs (AMD EPYC).", "r²SCAN+rVV10 single point with band energies, 4 runs (6 atoms, 64 k-points): from 6 s (bands at 254 k-points) to 17 s (bands at 320 k-points) on 16 vCPUs, summing to 47 s.", "BoltzTraP2, band interpolation and Boltzmann transport (6 atoms, 4 bands, 598 irreducible k-points): 11 s on 4 vCPUs (Intel Xeon).", "Together these used 14 vCPU-minutes."]}}